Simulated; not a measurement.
{"formula": "Rb3ErBi2S6", "space_group": "C2/m", "property": "relaxed structure and formation energy", "method": {"name": "r²SCAN+rVV10", "program": "Our DFT code, and our DFT code for spin–orbit coupling"}, "notes": ["A learned potential took the relaxation's first steps, and DFT finished it. No distortion of lower symmetry was looked for, except any that an order of spins or orbitals brings, so the crystal may be unstable against one.", "The values with spin–orbit coupling rest on a further run, with no atom moved. All the others leave it out. In our tests on four compounds of Pb, formation energies lay 0.12 eV per atom below measured enthalpies on average without the coupling, and 0.03 below with it.", "The hull is built from a list of measured and predicted phases of these elements, in the same method. Most of those were relaxed by a learned potential and then loosely by DFT, which in a few left the potential's cell as it was.", "A label such as Rb1 counts that element's sites, in the structure's order.", "Our list of phases has no other structure of this formula, so none was compared.", "Er is calculated as trivalent, with its 4f electrons held in the core, so their moment and levels are left out. Its PAW file is pslibrary's, regenerated with an added f projector that was set by agreement with VASP.", "Without spin–orbit coupling, the gap in r²SCAN+rVV10 of a compound of Pb, Bi or Po can be far wider than the real one, as it is in PbTe and Bi₂Te₃.", "With spin–orbit coupling a gap in r²SCAN+rVV10 is usually too narrow, so it needn't be nearer the real one than the gap without."], "structure": {"cell": {"a": 7.101, "b": 12.296, "c": 7.968, "beta": 107.28}, "sites": [["Rb", "2a", 0, 0, 0], ["Rb", "4g", 0, 0.3298, 0], ["Er", "2d", 0, 0.5, 0.5], ["Bi", "4h", 0, 0.1663, 0.5], ["S", "4i", 0.2438, 0, 0.6994], ["S", "8j", 0.2274, 0.3386, 0.698]], "relaxed_in": "r²SCAN+rVV10", "before_relaxation": {"source": "a calculated one from the Alexandria database", "space_group": "C2/m", "cell": {"a": 7.193, "b": 12.457, "c": 8.053, "beta": 107.31}, "sites": [["Rb", "2a", 0, 0, 0], ["Rb", "4g", 0, 0.3304, 0], ["Er", "2d", 0, 0.5, 0.5], ["Bi", "4h", 0, 0.1663, 0.5], ["S", "4i", 0.243, 0, 0.6969], ["S", "8j", 0.2266, 0.3387, 0.6961]]}}, "values": {"formation_energy_eV_per_atom": -1.351, "energy_above_hull_meV_per_atom": 0, "band_gap_eV": 2.37, "gap_is_direct": true, "least_direct_gap_eV": 2.37, "density_g_per_cm3": 5.17, "volume_Å3_per_atom": 27.68, "magnetic_order_without_4f_moments": "none", "formation_energy_with_spin_orbit_eV_per_atom": -1.29, "band_gap_with_spin_orbit_eV": 1.8, "least_direct_gap_with_spin_orbit_eV": 1.8, "dimensions_of_bonding": 3, "is_polar": false, "nearest_neighbours_Å": {"Er–S": 2.74, "Bi–S": 2.84, "Rb–S": 3.27}, "neighbours": {"Rb1": "6 S (4 at 3.27 and 2 at 3.35 Å) [RbS₆ octahedron, angles 75 to 105°]", "Rb2": "6 S (2 at 3.27, 2 at 3.29 and 2 at 3.32 Å) [RbS₆ octahedron, angles 74 to 104°]", "Er": "6 S (4 at 2.74 and 2 at 2.75 Å) [ErS₆ octahedron]", "Bi": "6 S at 2.84 Å [BiS₆ octahedron, angles 84 to 94°]", "S1": "1 Er at 2.75 Å, 2 Bi at 2.84 Å and 3 Rb (2 at 3.29 and 1 at 3.35 Å)", "S2": "1 Er at 2.74 Å, 2 Bi at 2.84 Å and 3 Rb (2 at 3.27 and 1 at 3.32 Å)"}, "lowest_mixture_of_other_formulas": [{"formula": "RbBiS2", "space_group": "R-3m", "share_of_atoms": 0.5, "formation_energy_eV_per_atom": -0.934, "structure_is_from": "the Materials Project"}, {"formula": "Rb3Er2BiS6", "space_group": "C2/m", "share_of_atoms": 0.5, "formation_energy_eV_per_atom": -1.765, "structure_is_from": "Alexandria"}], "energy_above_that_mixture_meV_per_atom": -1}, "notes_on_the_results": {"notes": ["Through its 6 S, Er shares edges with 6 Bi. Through its 6 S, Bi shares edges with 3 Er and 3 Bi. That count leaves out Rb.", "The formation energy is relative to bcc Rb, hcp Er (with weak ferromagnetic 5d moments in r²SCAN+rVV10; another order or stacking of that metal may lie slightly lower), rhombohedral Bi and orthorhombic S₈.", "The relaxed crystal is itself among the listed phases, one from Alexandria.", "Formation energies here have false steps from one lanthanide to the next. The energy above the hull mostly cancels these steps. These calculations overstate the lanthanides' contraction. In our r²SCAN tests against measured cells, insulators' volumes were typically 2% too large with Pr or Nd and 1 to 2% too small with Dy to Tm, against 0.5% too large with Y, La or Lu.", "No moments survive from a start with parallel spins.", "The band gap is direct, at the zone-boundary point k = (0, 0, 0.5). The valence bands are as high at a point near k = (0.04, 0, −0.29), to within 0.01 eV. Here k is in the reciprocal axes of the conventional cell.", "The earlier builds can't add it with PAW files that hold 4f electrons in the core. The two runs' gaps are 1.79 eV with the coupling and 2.37 eV without it, and the gap that is given adds that change to the ground state's own."], "on_the_method": {"known_error": "On compounds with a large volume per atom in our tests, it missed measured formation enthalpies by 0.06 eV per atom and volumes by 1.7% on average. Its competing phases and elements may have used any of our builds. Put on one zero, their energies agreed within 0.13 meV per atom in nine of ten, but about one magnetic run in fifty ended in another state."}}, "run_times": {"relaxation_and_ground_state": ["The learned potential PET-OMat, first guess at the structure, which DFT may not use (12 atoms): 18 s on 4 vCPUs (AMD EPYC).", "Our DFT code, r²SCAN+rVV10 single point (12 atoms, 30 k-points, spin-polarised): 41 s on 4 vCPUs (Intel Xeon).", "Our DFT code, r²SCAN+rVV10 single point (12 atoms, 108 k-points): 6 s on 16 vCPUs (AMD EPYC).", "Our DFT code, r²SCAN+rVV10 relaxation (12 atoms, 30 k-points, 5 steps): 18 s on 16 vCPUs (Intel Xeon).", "Our DFT code, r²SCAN+rVV10 single point with band energies (12 atoms, 30 k-points, bands at 68 k-points): 9 s on 16 vCPUs (Intel Xeon).", "Our DFT code, r²SCAN+rVV10 single point with band energies (12 atoms, 30 k-points, bands at 24 k-points): 17 s on 4 vCPUs (Intel Xeon).", "Our DFT code, r²SCAN+rVV10 single point with band energies (12 atoms, 3×3×3 k-mesh, bands at 9 k-points): 13 s on 4 vCPUs (Intel Xeon).", "Our DFT code, r²SCAN+rVV10+SOC single point with band energies (12 atoms, 3×3×3 k-mesh, bands at 9 k-points, with a search for the band edges over many further k-points): 96 s on 4 vCPUs (Intel Xeon).", "Together these used 21 vCPU-minutes."]}}